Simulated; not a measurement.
{"title": "The residual resistivity of HfN (rock salt) with F on sites of N, 12.0 for each 100 of all its sites, which is 24% of its N sites", "composition, at.%": {"Hf": 50.0, "N": 38.0, "F": 12.0}, "the perfect crystal": "HfN (rock salt), Fm-3m (225)", "series": ["The residual resistivity of HfN (rock salt) with F on sites of N", "The residual resistivity of HfN (rock salt) with defects, about 12 for each 100 of all the crystal's sites", "The residual resistivity of nitrides with F on sites of N, about 12 for each 100 of all the crystal's sites"], "method": "The Kubo–Greenwood formula, summed by our own script on the levels and velocities of plane-wave PAW DFT in VASP 6.6.1, in r²SCAN, PBEsol and LDA, all on structures that PBEsol relaxed at 520 eV on 2×2×2 k-points. Each method has one self-consistent run on each cell, on 8 other inequivalent k-points, at 400 eV, with a Gaussian smearing of 0.1 eV and the PBE PAW datasets N, F and Hf_pv. The runs have no spin, and no moments were tried. A periodic cell conducts perfectly by itself, so each one's conductivity, as a mean over directions, was summed with an added scattering rate η of 0.1 to 0.5 eV (a Lorentzian's half width), and fitted to 1/(ρ + aη) + cη. The result is the cells' mean ρ, and the extrapolation is our own. The atoms are at rest, so it leaves out phonons, as well as grain boundaries, surfaces, spin–orbit coupling and localisation beyond the cell.", "structures found by": "Three supercells of different shapes each had 104 Hf and 104 N sites. In each, 25 random N atoms were replaced by F. Each cell was shaken and relaxed on the learned potential PET-MAD, and PBEsol then relaxed its atoms and its cell. The disorder is frozen in, and wasn't annealed. We didn't calculate whether the crystal would hold so much, or would hold it in this form, so a real film may instead have other defects, clusters or a second phase.", "our tests": "We compared about 680 of our results with about 3 defects for each 100 sites, in PBEsol, with the dilute limit by another method and program, which they needn't match exactly. In hosts with ample carriers, about 530 defects with no spin gave a median of 0.99 times that limit, with four fifths between 0.78 and 1.22 times, and all between 0.3 and 2.5. Another 70 weak scatterers, whose limit is under 5 µΩ·cm, gave 0.8 to 2.3 times, and 34 that were run with spin 0.2 to 1.9. In semimetals and other hosts with few carriers, 46 gave 0.1 to 3.3 times. That leaves out the cases that we call unresolved and ten whose guests lay in another place, and no larger amount was compared. The functionals share these errors, so their spread is no bound on them.", "lab check": "This method narrowly passed its lab check on crystals. r²SCAN (or PBEsol, for three with moments) was off by a factor of 1.32 on average, where our limit for passing is 1.35, against the measured residual resistivities of 21 crystals with 2 to 26% of vacancies or solutes. It gave 0.6 to 1.3 times the measured value, but 3.5 times for one nitride whose perfect crystal is unstable. It put in the right order all ten pairs that differ only in amount, and whose measured values differ by over 20%. None had interstitials or exchanged atoms, and none was of NiAl, TiN, Ru, Mo, Rh or Ir.", "doubts": ["Some of these results are doubtful; see the notes after them."], "results": {"r²SCAN": {"the residual resistivity, in µΩ·cm": 165, "the same from each cell alone, µΩ·cm": [161, 167, 167], "the same from η of 0.2 to 0.6 eV, µΩ·cm": 167, "the same for the perfect crystal, which should give zero, µΩ·cm": 0.1, "states at the Fermi level, per eV and atom": 0.29, "the perfect crystal's states there": 0.28}, "PBEsol": {"the residual resistivity, in µΩ·cm": 157, "the same from each cell alone, µΩ·cm": [157, 156, 159], "the same from η of 0.2 to 0.6 eV, µΩ·cm": 159, "the same for the perfect crystal, which should give zero, µΩ·cm": 0.1, "states at the Fermi level, per eV and atom": 0.31, "the perfect crystal's states there": 0.29}, "LDA": {"the residual resistivity, in µΩ·cm": 157, "the same from each cell alone, µΩ·cm": [157, 155, 159], "the same from η of 0.2 to 0.6 eV, µΩ·cm": 158, "the same for the perfect crystal, which should give zero, µΩ·cm": 0.1, "states at the Fermi level, per eV and atom": 0.32, "the perfect crystal's states there": 0.29}}, "the methods' range, as % of their mean": 5, "the resistivity over the number of defects for each 100 of all the sites, µΩ·cm": {"r²SCAN": 14, "PBEsol": 13, "LDA": 13}, "each element's rough share of the states at the Fermi level within the atoms' spheres, in r²SCAN, %": {"Hf": 87, "N": 11, "F": 2}, "the relaxed cells, in PBEsol": {"density, g/cm³": 13.3, "the perfect crystal's density, g/cm³": 14.1, "swelling over the perfect crystal with as many sites, % by volume (unsure by 0.5 points or more)": 7.2, "the largest principal strain of any cell against the perfect crystal, at equal volumes, % (unsure by up to 2 points)": 3.7, "rms move of the atoms from their sites, Å": 0.56, "shortest and typical distance from an atom of the first element to the nearest of the second, Å": {"F–F": [2.07, 2.25], "F–N": [2.27, 2.56], "F–Hf": [2.02, 2.1], "N–N": [2.91, 3.12], "N–Hf": [2.05, 2.16], "Hf–Hf": [2.83, 3.02]}}, "the first cell": {"vectors, Å": [[6.824, -9.036, 7.185], [-11.294, -6.74, -0.028], [4.51, -6.776, -11.933]], "atoms, Å": [["N", -2.19, -18.14, -4.97], ["N", 4.54, -18.08, -2.59], ["N", 6.74, -15.8, -2.38], ["N", 2.31, -11.29, -7.04], ["N", 4.58, -9.05, -6.92], ["N", -4.52, -13.54, -6.84], ["N", 2.25, -13.58, -4.79], ["N", 4.62, -11.4, -4.75], ["N", -4.4, -15.9, -4.65], ["N", 2.23, -15.88, -2.48], ["N", 4.55, -13.62, -2.63], ["N", -4.41, -9.04, -7.11], ["N", 4.5, -15.84, -0.41], ["N", 6.69, -13.53, -0.06], ["N", -2.24, -11.24, -6.78], ["N", -0.1, -8.97, -7.18], ["N", 2.19, -6.76, -6.96], ["N", -6.75, -11.3, -6.88], ["N", -2.12, -13.51, -4.51], ["N", -0.02, -11.26, -4.72], ["N", -4.53, -11.31, -4.58], ["N", 2.16, -11.3, -2.5], ["N", 4.53, -9.02, -2.41], ["N", -4.6, -13.52, -2.34], ["N", 0.07, -15.91, 0.16], ["N", 2.15, -13.65, -0.21], ["N", -4.49, -15.83, 0.04], ["N", -4.46, -6.79, -4.82], ["N", -2.23, -15.86, 2.25], ["N", -0.27, -6.68, -5.1], ["N", 2.01, -4.39, -4.88], ["N", -6.74, -9.0, -4.7], ["N", -2.29, -11.3, -2.26], ["N", 2.23, -6.82, -1.86], ["N", -2.29, -13.53, 0.09], ["N", -0.03, -11.35, -0.01], ["N", 2.28, -9.11, 0.18], ["N", 4.5, -6.85, 0.17], ["N", -4.57, -11.27, 0.04], ["N", 0.11, -13.54, 2.34], ["N", 4.51, -9.07, 2.35], ["N", -4.51, -13.63, 2.24], ["N", -6.78, -6.75, -2.56], ["N", 2.24, -13.59, 4.72], ["N", 4.62, -11.35, 4.8], ["N", -4.5, -15.77, 4.54], ["N", -4.57, -9.07, -2.36], ["N", -2.22, -6.77, -2.11], ["N", -9.06, -9.11, -2.29], ["N", -2.36, -9.02, 0.16], ["N", -0.02, -6.75, 0.18], ["N", 2.19, -4.49, 0.12], ["N", -6.88, -9.06, -0.02], ["N", -2.34, -11.28, 2.31], ["N", -0.02, -9.04, 2.45], ["N", 2.23, -6.8, 2.52], ["N", -6.77, -11.25, 2.35], ["N", -2.23, -13.54, 4.58], ["N", 0.01, -11.29, 4.66], ["N", 2.2, -9.04, 4.74], ["N", 4.52, -6.78, 4.66], ["N", -4.51, -11.29, 4.61], ["N", -6.79, -4.49, -0.26], ["N", 0.03, -20.38, -5.38], ["N", -2.08, -4.59, -0.19], ["N", -0.08, -2.35, -0.1], ["N", -2.25, -6.7, 2.52], ["N", 4.5, -11.28, -9.33], ["N", -4.51, -15.8, -9.4], ["N", 2.26, -15.79, -7.19], ["N", 4.51, -13.58, -7.13], ["N", 6.8, -11.36, -7.16], ["N", 2.29, -18.08, -5.11], ["N", 4.5, -15.82, -4.93], ["N", 6.78, -13.63, -4.84], ["N", 2.34, -9.0, -9.02], ["N", 4.56, -6.8, -8.93], ["N", -4.43, -11.41, -8.96], ["N", 0.02, -13.43, -7.12], ["F", -1.12, -19.67, -3.29], ["F", 1.11, -19.47, -3.5], ["F", -0.1, -15.19, -3.85], ["F", 6.65, -11.26, -2.74], ["F", -0.86, -14.56, -1.61], ["F", -1.9, -18.05, 0.54], ["F", 3.02, -8.21, -4.86], ["F", 4.97, -7.11, -4.72], ["F", 0.26, -13.08, -2.75], ["F", 3.63, -12.2, 1.09], ["F", 4.38, -14.25, 1.57], ["F", 7.36, -11.28, 1.59], ["F", -2.3, -8.67, -5.48], ["F", 1.13, -8.09, -3.56], ["F", 3.55, -5.86, -3.59], ["F", 1.87, -11.13, 1.91], ["F", 0.13, -4.63, -1.79], ["F", 8.25, -16.84, -3.85], ["F", 9.89, -15.14, -3.74], ["F", -5.72, -7.49, 1.33], ["F", -5.46, -14.07, -10.98], ["F", -4.54, -9.38, 1.92], ["F", -2.19, -13.04, -8.9], ["F", -3.57, -12.84, -10.8], ["F", 0.97, -10.18, -10.71], ["Hf", 6.79, -13.62, -7.17], ["Hf", 2.3, -20.29, -5.21], ["Hf", 4.45, -18.08, -4.89], ["Hf", 6.73, -15.82, -4.94], ["Hf", 9.08, -13.58, -5.07], ["Hf", 0.11, -13.35, -9.26], ["Hf", 2.32, -11.22, -9.22], ["Hf", 4.58, -9.02, -9.12], ["Hf", -2.22, -18.04, -7.28], ["Hf", 0.03, -15.76, -7.17], ["Hf", 2.24, -13.56, -7.09], ["Hf", 4.54, -11.31, -7.08], ["Hf", 0.03, -18.22, -5.12], ["Hf", 2.25, -15.89, -4.85], ["Hf", 4.54, -13.57, -4.82], ["Hf", 6.93, -11.41, -5.02], ["Hf", -6.66, -11.33, -9.0], ["Hf", 2.31, -18.2, -2.32], ["Hf", 4.49, -15.92, -2.61], ["Hf", 6.73, -13.71, -2.45], ["Hf", -4.6, -13.55, -9.0], ["Hf", -2.36, -11.16, -9.92], ["Hf", 0.05, -8.92, -9.35], ["Hf", 2.33, -6.86, -9.12], ["Hf", -4.37, -15.8, -7.02], ["Hf", -2.19, -13.53, -6.8], ["Hf", -0.05, -11.19, -7.0], ["Hf", 2.22, -9.04, -6.89], ["Hf", 4.47, -6.74, -6.85], ["Hf", -2.19, -15.89, -4.71], ["Hf", 0.03, -13.42, -4.95], ["Hf", 2.23, -11.34, -4.74], ["Hf", 4.77, -9.3, -4.68], ["Hf", -2.22, -18.11, -2.55], ["Hf", 0.07, -16.32, -2.14], ["Hf", 2.38, -13.58, -2.51], ["Hf", 4.35, -11.29, -2.47], ["Hf", 0.24, -18.13, 0.14], ["Hf", 2.29, -15.84, -0.17], ["Hf", 4.47, -13.61, -0.44], ["Hf", 6.68, -11.31, -0.36], ["Hf", -4.39, -11.26, -6.83], ["Hf", -2.28, -9.03, -7.56], ["Hf", -0.1, -6.71, -7.27], ["Hf", 2.16, -4.52, -7.14], ["Hf", -4.25, -13.58, -4.63], ["Hf", -2.25, -11.33, -4.53], ["Hf", -0.16, -8.96, -4.95], ["Hf", 1.85, -6.51, -4.87], ["Hf", -4.53, -15.7, -2.29], ["Hf", -2.45, -13.43, -2.26], ["Hf", -0.03, -10.95, -2.42], ["Hf", 2.35, -9.03, -2.03], ["Hf", 4.49, -6.89, -1.95], ["Hf", -2.26, -15.76, 0.01], ["Hf", 0.0, -13.58, 0.21], ["Hf", 2.14, -11.38, -0.3], ["Hf", 4.57, -9.1, 0.06], ["Hf", -8.96, -9.08, -4.45], ["Hf", 0.06, -15.84, 2.41], ["Hf", 2.37, -13.7, 2.49], ["Hf", 4.57, -11.24, 2.69], ["Hf", -6.76, -11.11, -4.75], ["Hf", -4.53, -9.0, -4.56], ["Hf", -2.21, -6.8, -4.22], ["Hf", -0.18, -4.49, -5.01], ["Hf", -4.54, -11.28, -2.31], ["Hf", -2.36, -9.04, -2.11], ["Hf", 0.01, -7.0, -2.0], ["Hf", 2.35, -4.62, -2.18], ["Hf", -4.53, -13.59, -0.01], ["Hf", -2.3, -11.27, 0.0], ["Hf", -0.02, -9.08, 0.14], ["Hf", 2.24, -6.79, 0.24], ["Hf", -4.5, -15.81, 2.31], ["Hf", -2.23, -13.57, 2.35], ["Hf", -0.21, -11.29, 2.36], ["Hf", 2.26, -8.97, 2.47], ["Hf", 4.5, -6.83, 2.38], ["Hf", -2.22, -15.85, 4.59], ["Hf", 0.06, -13.5, 4.63], ["Hf", 2.31, -11.3, 4.8], ["Hf", 4.47, -9.09, 4.66], ["Hf", -6.82, -9.02, -2.34], ["Hf", -4.51, -6.81, -2.42], ["Hf", -2.4, -4.53, -2.34], ["Hf", 0.02, -2.19, -2.37], ["Hf", -6.83, -11.27, 0.09], ["Hf", -4.64, -9.0, -0.19], ["Hf", -2.24, -6.74, 0.09], ["Hf", -0.01, -4.49, 0.43], ["Hf", -4.53, -11.47, 2.34], ["Hf", -2.23, -8.97, 2.38], ["Hf", -0.07, -6.77, 2.51], ["Hf", 2.27, -4.52, 2.55], ["Hf", -4.52, -13.57, 4.48], ["Hf", -2.29, -11.23, 4.59], ["Hf", -0.01, -9.09, 4.73], ["Hf", -9.11, -9.02, -0.11], ["Hf", -6.79, -6.73, -0.44], ["Hf", -4.58, -4.55, -0.26], ["Hf", -2.18, -2.42, -0.29], ["Hf", -4.5, -15.73, 6.64], ["Hf", -6.91, -9.1, 2.34]]}, "notes_on_the_results": {"doubts": ["In the relaxation up to 12% of a cell's atoms on sites moved by over 0.6 Å, so the lattice has partly rebuilt itself, and the name says only how it began.", "A cell changed its shape by 4%, which a film's surroundings might not allow."]}, "run_times": ["relaxations with the learned potential PET-MAD, and not DFT, 4 runs (208 atoms): 17 to 172 s each on 4 vCPUs (AMD EPYC, Intel Xeon).", "PBEsol relaxation, in VASP, 7 runs (208 atoms): 568 to 10,456 s each on 32 vCPUs (AMD EPYC, Intel Xeon).", "r²SCAN single point with optical matrix elements, in VASP, 6 runs (208 atoms): 1,180 to 2,595 s each on 32 vCPUs (AMD EPYC, Intel Xeon).", "PBEsol single point with optical matrix elements, in VASP, 6 runs (208 atoms): 1,221 to 3,019 s each on 32 vCPUs (AMD EPYC, Intel Xeon).", "LDA single point with optical matrix elements, in VASP, 6 runs (208 atoms): 1,172 to 2,324 s each on 32 vCPUs (AMD EPYC, Intel Xeon)."]}